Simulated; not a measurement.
{"formula": "CsCaRhF6", "space_group": "Imma", "property": "band gap", "method": {"name": "HSE06, without phonons or spin–orbit coupling, but for the values that name the coupling", "program": "dft", "known_error": "In our tests on 13 compounds of Ru, Rh or Os without moments, to which it gave under 2.3 eV, HSE06's gap was always wider than the measured one, by 0.35 eV on average."}, "notes": ["If this gap lies between the filled and the empty d levels of Rh, excitations within that shell can absorb light far below it.", "Coordinates of k are in the reciprocal axes of the conventional cell."], "structure": {"cell": {"a": 7.553, "b": 7.903, "c": 10.881}, "sites": [["Cs", "4e", 0, 0.25, 0.6197], ["Ca", "4a", 0, 0, 0], ["Rh", "4c", 0.25, 0.25, 0.25], ["F", "4e", 0, 0.25, 0.3073], ["F", "4e", 0, 0.25, 0.9083], ["F", "16j", 0.2228, 0.0703, 0.1257]], "relaxed_in": "r²SCAN", "starting_structure": "a calculated one from the Alexandria database"}, "values": {"band_gap_eV": 3.37, "gap_type": "indirect", "valence_top_at": "zone-boundary point k = (0, 0, 1)", "conduction_bottom_at": "Γ", "least_direct_gap_eV": 3.41, "least_direct_gap_at": "Γ", "band_gap_with_spin_orbit_eV": 3.32}, "ground_state": {"method": "r²SCAN", "program": "dft", "energy_above_hull_meV_per_atom": 19, "band_gap_eV": 1.53, "magnetic_order": "none"}, "notes_on_the_results": {"notes": ["The gap with spin–orbit coupling is HSE06's, less the 0.05 eV that the coupling takes from the gap in r²SCAN on this structure."]}, "run_times": {"this_property": ["HSE06 single point with band energies (18 atoms, 3×3×3 k-mesh, bands at 5 k-points): 39 s on 16 vCPUs (Intel Xeon).", "r²SCAN+SOC single point with band energies (18 atoms, 3×3×3 k-mesh, with a search for the band edges over many further k-points): 20 s on 16 vCPUs (Intel Xeon).", "Together these used 16 vCPU-minutes.", "Of these, the runs added for a study of the band edges with spin–orbit coupling (methods run: r²SCAN+SOC) used 5.3 vCPU-minutes.", "A calculation may also rest on runs that weren't added for it."]}}